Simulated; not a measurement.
{"formula": "PdPtAg14", "space_group": "Amm2", "property": "plasma frequency and Fermi velocity", "method": {"name": "r²SCAN", "program": "The DFT code and BoltzTraP2 26.3.1", "known_error": "In our tests on 28 metals, its plasma frequencies missed the measured ones by 13% in the median and were mostly too high, most of all in the magnets Fe and FeSn, at 1.7 and 2.6 times the measured."}, "notes": ["BoltzTraP2 interpolated the bands from 6644 irreducible k-points. The sums over the Fermi surface are at 300 K, without spin–orbit coupling. The plasma frequency is Drude's, unscreened. All electrons are taken to have one mean free path λ, which isn't calculated. Correlations that make electrons heavier are left out."], "structure": {"cell": {"a": 9.412, "b": 5.789, "c": 9.956}, "sites": [["Pd", "2a", 0, 0, 0], ["Pt", "2a", 0, 0, 0.5001], ["Ag", "2b", 0.5, 0, 0.1645], ["Ag", "2b", 0.5, 0, 0.6644], ["Ag", "4c", 0.2484, 0, 0.3329], ["Ag", "4c", 0.2495, 0, 0.833], ["Ag", "4d", 0, 0.2495, 0.7508], ["Ag", "4e", 0.5, 0.2499, 0.4147], ["Ag", "8f", 0.2461, 0.2501, 0.5816]], "relaxed_in": "r²SCAN", "starting_structure": "a calculated one from the Alexandria database"}, "values": {"plasma_frequency_eV": 6.68, "rms_fermi_velocity_1e5_m_per_s": 10.2, "resistivity_times_mean_free_path_1e-16_ohm_m2": 11.8, "lowest_plasma_frequency_eV": 6.31, "highest_plasma_frequency_eV": 6.92, "resistivity_times_mean_free_path_along_best_axis_1e-16_ohm_m2": 11.5, "resistivity_times_mean_free_path_along_worst_axis_1e-16_ohm_m2": 12.5}, "ground_state": {"method": "r²SCAN", "program": "dft", "energy_above_hull_meV_per_atom": 13, "magnetic_order": "none"}, "notes_on_the_results": {"notes": ["The plasma frequency is 6.92 eV along a, 6.79 along c and 6.31 along b, with a root mean square of 6.68. On their own k-mesh, these sums have 0.28 states per eV and atom at the Fermi level.", "The resistivity times λ is 11.5 × 10⁻¹⁶ Ω m² along c, 11.6 along a and 12.5 along b, with a harmonic mean of 11.8."]}, "run_times": {"this_property": ["r²SCAN single point with band energies, 27 runs (16 atoms, 180 k-points): from 27 s (bands at 60 k-points) to 4.4 min (bands at 554 k-points) on 16 vCPUs (Intel Xeon), summing to 70 min.", "BoltzTraP2, band interpolation and Boltzmann transport, 5 runs (16 atoms): from 11 s (7 bands, 60 irreducible k-points) to 41 s (6 bands, 2,456 irreducible k-points) on 4 vCPUs (AMD EPYC), summing to 94 s.", "BoltzTraP2, band interpolation and Boltzmann transport (16 atoms, 6 bands, 6,644 irreducible k-points): 2.8 min on 32 vCPUs (AMD EPYC).", "Together these used 20 vCPU-hours."]}}